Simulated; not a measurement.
{"formula": "CdZnSi2As4", "space_group": "I-4", "property": "surface energy and band edges", "of": {"face": "(1 1 0)", "terminations": ["As, with ZnSi at 0.15 Å beneath it as cut", "CdSiAs2, with As at 1.88 Å beneath it as cut"]}, "method": {"name": "r²SCAN on a slab, with HSE06 for the band edges that are marked so", "program": "dft", "known_error": "In our tests on ten faces, ionisation energies were on average 0.4 eV off in HSE06 and 0.8 in r²SCAN, and up to 1.1 and 1.7 too low (MgO), and seven faces' affinities 0.3 and 0.4 eV off on average, and up to 0.9 and 1.2; the surface energy is untested."}, "notes": ["The band edges are the crystal's own, and leave out the face's states in the gap, which either side may hold.", "The cut breaks 4.5 Si–As (2.36 to 2.37 Å), 2.2 Cd–As (2.61 Å) and 2.2 Zn–As (2.48 Å) bonds per nm², for the two new faces together.", "The slab's two sides differ, so its energy and stress are their means, and any pair of numbers is in the order of the terminations.", "The slab is bare and stoichiometric. A learned potential (PET-OMat) chose its cut and starting positions, from which r²SCAN relaxed it, with its middle held. A reconstruction may have been missed.", "The remaining notes are on the crystal's structure and ground state.", "The gap in r²SCAN is typically 20 to 30% too narrow, by our tests."], "structure": {"cell": {"a": 5.754, "c": 10.965}, "sites": [["Cd", "2a", 0, 0, 0], ["Zn", "2c", 0, 0.5, 0.25], ["Si", "2b", 0, 0, 0.5], ["Si", "2d", 0, 0.5, 0.75], ["As", "8g", 0.2232, 0.2391, 0.63]], "relaxed_in": "r²SCAN", "starting_structure": "a calculated one from the Open Quantum Materials Database", "slab": {"atoms": 40, "thickness_A": 20.3, "surface_cell": {"a": 6.83, "b": 6.83, "gamma": 106.8}}}, "values": {"mean_surface_energy_J_per_m2": 0.67, "ionisation_energy_eV": [5.28, 5.16], "electron_affinity_eV": [3.99, 3.86], "ionisation_energy_hse06_eV": [5.47, 5.35], "electron_affinity_hse06_eV": [3.78, 3.66], "empty_surface_states_below_conduction_bottom_eV": 0.51, "mean_tensile_surface_stress_averaged_over_directions_N_per_m": 0.9, "outer_atoms_move_out_from_slab_middle_A": [{"As": 0.41}, {"As": {"least": 0.07, "greatest": 0.3}, "Cd": -0.35, "Si": -0.5}]}, "ground_state": {"method": "r²SCAN", "program": "dft", "energy_above_hull_meV_per_atom": 12, "magnetic_order": "none"}, "run_times": {"this_property": ["The learned potential PET-OMat, first guess at the structure, which DFT may not use (8 atoms): 8 s on 4 vCPUs (Intel Xeon).", "The learned potential PET-OMat, screening and relaxations of candidate slabs, 4 runs (at most 128 atoms): from 57 s (1 face) to 4.9 min (14 faces) on 16 vCPUs (AMD EPYC), summing to 9.0 min.", "r²SCAN single point, 20 runs: from 17 s (16 atoms, 105 k-points) to 2.6 min (64 atoms, 49 k-points, cell with vacuum) on 16 vCPUs (AMD EPYC), summing to 18 min.", "r²SCAN single point, 9 runs: from 10 s (8 atoms, 54 k-points) to 51 s (32 atoms, 8 k-points, cell with vacuum) on 4 vCPUs (AMD EPYC), summing to 3.8 min.", "r²SCAN relaxation in a fixed cell, 8 runs (cell with vacuum): from 23 s (32 atoms, 6 k-points, 5 steps) to 95 s (64 atoms, 8 k-points, 7 steps) on 16 vCPUs (AMD EPYC), summing to 6.8 min.", "r²SCAN single point with band energies, 4 runs (cell with vacuum): from 61 s (40 atoms, 9 k-points, bands at 20 k-points) to 3.1 min (64 atoms, 15 k-points, bands at 22 k-points) on 16 vCPUs (AMD EPYC), summing to 8.3 min.", "r²SCAN single point with band energies, 2 runs (8 atoms, bands at 1 k-point): 8 s (75 k-points) and 8 s (4×4×4 k-mesh) on 4 vCPUs (AMD EPYC).", "HSE06 single point with band energies (8 atoms, 75 k-points, bands at 4 k-points): 33 s on 16 vCPUs (AMD EPYC).", "HSE06 single point, 4 runs (cell with vacuum): from 27 s (24 atoms, 4 k-points) to 3.4 min (48 atoms, 6 k-points) on 16 vCPUs (AMD EPYC), summing to 8.7 min.", "Together these used 14 vCPU-hours.", "These runs were for 7 cuts of its faces together."]}}